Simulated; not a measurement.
{"step": "Al(Me-amd)(C2H5)* → Al(C2H5)* + Me-amd*", "abbreviations": {"Me-amd": "N,N'-dimethylacetamidinate, C4H9N2"}, "face": "RhAl(110)", "about": "Part of a network of reactions for the thermal atomic layer deposition of RhAl on itself. The slab was cut from the crystal at rev-vdW-DF2's lattice (a = 2.990 Å), and is 6.4 Å thick, with its lowest 50% of atoms held and Al and Rh outermost. In rev-vdW-DF2 it had the lowest surface energy of 8 endings of 5 low-index faces that aren't polar, each in its smallest cell, at chemical potentials midway between those of the film's equilibria with its two neighbouring solids. In rev-vdW-DF2's tests of this slab with Cl, CO and an adatom, a finer k-mesh than the energies' moved an energy of adsorption by up to 0.04 eV (2.3%), a wider cell (where the site was the same) by 0.009 eV (0.5%), and more held layers by 0.06 eV (3.7%), where the percentages are of those energies' mean size.", "method": "Plane-wave PAW DFT in our DFT code. rev-vdW-DF2 made the structures and vibrations, from starts that learned potentials proposed, and r²SCAN+rVV10, optB88-vdW and RPBE are single points on those structures. optB88-vdW is close kin to rev-vdW-DF2, so their agreement shows little, and RPBE has no dispersion, so it binds large fragments too weakly. A star marks what is adsorbed. Each fragment is alone in its cell on a clean face, where a film that grows is crowded and rough. Energies are electronic, with no zero-point energy unless they say so. The slab is Al32Rh32, with its lowest 32 atoms held, in a cell of 1.01 nm² by 25 Å, with a dipole correction. Its k-mesh is 2×2 shifted for structures and 3×3 for energies, which are extrapolated from a Gaussian smearing of 0.2 eV. Each energy had a search for lower electronic states. rev-vdW-DF2's also tested for a magnet, and the other methods have spin only where it found one. Wavenumbers are with the slab held still, so by the reduced mass the stretch of a bond to one of its atoms is too low, by up to about half where that atom is much the lighter. Reactants and products are each at their lowest found, and apart, from runs that aren't among those timed here. Atoms count as bonded within 1.22 times the sum of their covalent radii plus 0.1 Å, and hollows of different stacking aren't told apart.", "search": "The learned potential PET-MAD began 32 scans, and refined the lowest, which it also tried at 24 other places. Another learned potential climbed from 32 copies of the lowest tops. DFT tried 4 of the lowest paths, and a lower one may exist. Moves between sites and conformers are taken to be faster than the step. One calculator jumped between all these structures, which is the likely cause of any warning on its trajectory's energy.", "known_errors": ["Against 15 barriers of small molecules on Ru, Rh, Ir and NiAl, derived from measurements (three are those of functionals that match molecular beams, one of them RPBE), the mean absolute error was 0.41 eV (46% of the mean size) in rev-vdW-DF2, 0.50 (55%) in r²SCAN+rVV10, 0.35 (39%) in optB88-vdW and 0.16 (18%) in RPBE. On average rev-vdW-DF2 put the 7 from the gas 0.56 eV (77%) too low, the 5 splittings on the surface 0.29 eV (31%) too low and the 3 recombinations 0.28 eV (22%) too high. In rev-vdW-DF2, 29 differences between them of over 0.2 eV (0.87 on average) were 58% off, and 86% had the right sign. So rev-vdW-DF2 missed our pass mark (0.2 eV and 25%, with differences under 50% off and 85% right in sign). RPBE met it. Trends between faces are barely tested. No measured case had a halogen, a precursor or a large ligand, or was on Mo or a silicide.", "In all 26 whole reactions that were checked against tabulated enthalpies (of metal halides, carbonyls and RuO₄), all four methods put the way from the gaseous precursor to the film too far uphill, by a mean 1.6 to 1.9 eV a molecule (47% to 57% of the mean size). Their spread doesn't show this error, and how it's shared among the steps is unknown.", "A random 162 steps were searched again on PET-MAD alone, about three times as hard and from another seed. In rev-vdW-DF2 its top was over 0.1 eV lower (about 14% of a typical barrier) in 24, and that much higher in 11. Only 10 of the lower ones were converged saddles that lead to the products, and those were at most 0.5 eV lower.", "As a test of the program alone, VASP made r²SCAN+rVV10 single points on the same structures for 1099 steps of smaller fragments without spin. Its barriers differed from our DFT code's by a mean 0.004 eV (0.6% of their mean size), and by at most 0.03."], "outcome": "The top is a saddle that was converged on DFT's forces, with a negative curvature along its mode. DFT relaxations from its two sides gave the structures before and after it. Those could stop at 0.05 eV/Å, so either may be a shelf and no true minimum.", "top_above_the_reactants_eV": {"rev-vdW-DF2": 0.38, "r²SCAN+rVV10": 0.32, "optB88-vdW": 0.43, "RPBE": 0.53, "range": "0.21 eV, 51% of their mean size (0.11 eV without RPBE)"}, "reaction_energy_eV": {"rev-vdW-DF2": 0.18, "r²SCAN+rVV10": 0.1, "optB88-vdW": 0.3, "RPBE": 0.12, "range": "0.20 eV, 114% of their mean size (0.20 eV without RPBE)", "signs": "agree"}, "rates": {"about": "By transition-state theory, at kT/h over the highest in free energy of the top and the two sides, with no tunnelling, diffusion or count of equivalent paths. Where two fragments meet, a constant is per site, and is to be multiplied by both coverages. The adsorbate's atoms vibrate harmonically on a rigid slab, with imaginary modes and those under 50 cm⁻¹ raised to that, which understates the entropy of what is loosely bound.", "°C": [200, 300, 400], "forward": {"rev-vdW-DF2_zero_point_change_to_the_top_eV": -0.01, "rev-vdW-DF2_prefactor_over_the_top_at_300_°C_per_s": "2.2e+12", "log10_rate_constant_per_s": {"rev-vdW-DF2": [8.5, 9.1, 9.6], "r²SCAN+rVV10": [9.0, 9.6, 10.0], "optB88-vdW": [7.9, 8.6, 9.2], "RPBE": [6.8, 7.8, 8.5], "range": [2.2, 1.8, 1.5], "range_without_RPBE": [1.1, 1.0, 0.8]}}, "backward": {"rev-vdW-DF2_zero_point_change_to_the_top_eV": -0.01, "rev-vdW-DF2_prefactor_over_the_top_at_300_°C_per_s": "1.5e+12", "log10_rate_constant_per_s": {"rev-vdW-DF2": [10.2, 10.6, 10.8], "r²SCAN+rVV10": [10.0, 10.4, 10.7], "optB88-vdW": [10.9, 11.1, 11.3], "RPBE": [8.0, 8.7, 9.2], "range": [2.9, 2.4, 2.1], "range_without_RPBE": [0.9, 0.7, 0.6]}}}, "in_rev-vdW-DF2": {"apart": {"Al(Me-amd)(C2H5)*": "Al to 1 Al and 1 Rh; N to 1 Al", "Al(C2H5)*": "Al to 2 Al and 2 Rh", "Me-amd*": "N to 1 Al; N to 1 Rh"}, "along_the_path": {"before": {"eV_against_the_top_on_the_structures_mesh": -0.24, "parting_Al1–N19_Å": 2.08, "bonded": "Al to 2 Al and 2 Rh; N to 1 Al (×2)"}, "top": {"eV_against_the_top_on_the_structures_mesh": 0.0, "parting_Al1–N19_Å": 2.93, "bonded": "Al to 2 Al and 2 Rh; N to 1 Al (×2)"}, "after": {"eV_against_the_top_on_the_structures_mesh": -0.07, "parting_Al1–N19_Å": 3.42, "bonded": "Al to 2 Al and 2 Rh; N to 1 Al; N to 1 Al and 1 Rh"}}, "at_the_top": {"bonds_to_the_slab_Å": {"Al1–Rh(s)": [2.45, 2.45], "Al1–Al(s)": [2.79, 2.88], "N13–Al(s)": [1.97], "N19–Al(s)": [2.06]}, "own_bonds_Å": {"Al1–C2": 1.98, "C2–C5": 1.54, "C9–N13": 1.46, "N13–C14": 1.33, "C14–C15": 1.51, "C14–N19": 1.36, "N19–C20": 1.47}, "bader_charge_e": 0.17, "bader_charges_e": {"Al1": 1.77, "C2": -0.66, "C5": 0.03, "C9": 0.32, "N13": -1.34, "C14": 0.99, "C15": 0.01, "N19": -1.3, "C20": 0.3}, "work_function_eV": {"clean": 5.05, "with_it": 3.67}, "d_band_centre_of_the_bonded_atoms_when_clean_eV": -1.61, "largest_move_of_a_slab_atom_Å": 0.23, "wavenumbers_cm-1": "47i 21i 28 53 67 87 98 107 124 156 175 192 215 221 231 235 280 285 299 360 424 515 560 588 603 606 801 892 923 950 964 999 1018 1072 1082 1087 1126 1133 1156 1209 1331 1346 1363 1381 1389 1394 1398 1421 1429 1432 1441 1444 1450 1455 1498 2787 2902 2908 2913 2917 2948 2955 2965 2969 2973 2980 2980 3001 3092", "structure_Å": "Al1 0.00 0.00 1.82; C2 -0.24 0.15 3.78; H3 0.74 0.10 4.30; H4 -0.83 -0.71 4.14; C5 -0.95 1.47 4.13; H6 -1.94 1.54 3.64; H7 -1.12 1.58 5.22; H8 -0.37 2.34 3.79; C9 -0.66 -4.24 3.02; H10 -1.06 -3.61 3.84; H11 -0.21 -5.15 3.46; H12 -1.52 -4.56 2.41; N13 0.28 -3.51 2.18; C14 1.29 -2.87 2.75; C15 1.51 -3.05 4.23; H16 0.63 -2.72 4.79; H17 2.37 -2.49 4.61; H18 1.66 -4.11 4.45; N19 2.08 -2.05 2.01; C20 3.29 -1.52 2.67; H21 3.05 -0.80 3.47; H22 3.89 -0.97 1.92; H23 3.93 -2.32 3.07; Al(s) 1.79 -1.29 0.11; Al(s) -1.75 1.29 -0.06; Rh(s) 0.90 1.20 -0.11; Rh(s) -0.84 -1.15 -0.17; Al(s) 0.00 -3.61 0.23"}}, "run_times": ["a search for a fragment's poses with the learned potential PET-MAD (87 atoms): 1,231 s on 16 vCPUs (Intel Xeon).", "a search for a step's saddles with the learned potential PET-MAD (87 atoms): 1,007 s on 16 vCPUs (AMD EPYC).", "rev-vdW-DF2 search for a saddle and its ends in our DFT code, with the learned potential PET-MAD choosing the steps, 2 runs (87 atoms): 337 to 722 s each on 16 vCPUs (AMD EPYC).", "rev-vdW-DF2 relaxation of a slab in our DFT code (64 atoms): 21 s on 16 vCPUs (AMD EPYC).", "rev-vdW-DF2 single point on a slab in our DFT code, with a search for lower electronic states, 3 runs (64 to 87 atoms): 12 to 651 s each on 16 vCPUs (AMD EPYC, Intel Xeon).", "r²SCAN+rVV10 single point on a slab in our DFT code, with a search for lower electronic states, 2 runs (64 to 87 atoms): 72 to 94 s each on 16 vCPUs (AMD EPYC).", "optB88-vdW single point on a slab in our DFT code, with a search for lower electronic states, 2 runs (64 to 87 atoms): 21 to 32 s each on 16 vCPUs (AMD EPYC).", "RPBE single point on a slab in our DFT code, with a search for lower electronic states, 2 runs (64 to 87 atoms): 18 to 42 s each on 16 vCPUs (AMD EPYC, Intel Xeon).", "searches for saddles and their ends with a learned potential, and not DFT (87 atoms): 22 s on one shared H100.", "rev-vdW-DF2 force constants of an adsorbate by finite differences in our DFT code, 4 runs (87 atoms): 347 to 534 s each on 16 vCPUs (AMD EPYC, Intel Xeon)."]}